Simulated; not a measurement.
{"formula": "SiP2O7", "space_group": "P2_1/c", "property": "Seebeck coefficient against doping and temperature", "of": {"carriers": "electrons"}, "method": {"name": "Boltzmann equation at a constant relaxation time, on r²SCAN's bands with spin–orbit coupling", "program": "The DFT code and BoltzTraP2 26.3.1", "known_error": "In our only tests with gaps over 1 eV in r²SCAN, on three oxides and TiCoSb, whose gaps reach 2.2 eV, it fell short of all 14 measured coefficients, typically by a third."}, "notes": ["BoltzTraP2 interpolated the bands from 91 k-points that symmetry leaves distinct, and misses further points near the edges by about 1 meV.", "Each mass is that of one parabolic band with as many electrons and the same conductivity or Seebeck coefficient.", "The values without an axis are for grains of all orientations side by side. In so low a symmetry the axes are the conductivity's principal ones, which are found anew at each doping and temperature.", "While one sign of carrier conducts, the coefficient depends on how the relaxation time changes with energy, and not on its length. The second set of values has scattering in proportion to the density of states, which in doped crystals missed measurements by more, nearly always falling short, and sometimes had the wrong sign.", "The highest power factor is sought among the dopings of 10¹⁷ to 10²¹ per cm³ that give the coefficient the carriers' own sign, and leave the Fermi level within 0.5 eV of the gap.", "Doping only moves the Fermi level in the static crystal's bands, which is crude at 10²¹ per cm³. Phonon drag and polarons are left out, and whether the crystal can be so doped or so heated isn't calculated.", "The remaining notes are on the crystal's structure and ground state.", "The gap in r²SCAN is typically 20 to 30% too narrow, by our tests."], "caution": "Some of these results are doubtful; see the notes after them.", "values": {"net_doping_per_cm3": [1e+18, 1e+19, 1e+20, 1e+21], "seebeck_coefficient_microvolt_per_K": {"300 K": [-412, -220, -75, null], "600 K": [-503, -308, -132, null], "900 K": [-556, -358, -172, null]}, "seebeck_coefficient_with_scattering_by_density_of_states_microvolt_per_K": {"300 K": [-362, -176, -50, null], "600 K": [-454, -261, -97, null], "900 K": [-507, -311, -131, null]}, "seebeck_coefficient_by_axis_microvolt_per_K": {"best conducting": {"300 K": [-412, -221, -72, null], "600 K": [-501, -312, -139, null], "900 K": [-559, -362, -174, null]}, "second": {"300 K": [-410, -219, -78, null], "600 K": [-507, -306, -129, null], "900 K": [-554, -356, -171, null]}, "third": {"300 K": [-412, -220, -73, null], "600 K": [-502, -306, -129, null], "900 K": [-554, -357, -170, null]}}, "conductivity_over_relaxation_time_1e18_per_ohm_m_s": {"300 K": [0.052, 0.52, 5.0, null], "600 K": [0.051, 0.51, 5.0, null], "900 K": [0.05, 0.5, 4.9, null]}, "conductivity_over_relaxation_time_by_axis_1e18_per_ohm_m_s": {"best conducting": {"300 K": [0.053, 0.53, 5.1, null], "600 K": [0.052, 0.52, 5.2, null], "900 K": [0.052, 0.52, 5.2, null]}, "second": {"300 K": [0.053, 0.52, 5.0, null], "600 K": [0.052, 0.52, 5.0, null], "900 K": [0.05, 0.5, 4.9, null]}, "third": {"300 K": [0.051, 0.51, 4.9, null], "600 K": [0.05, 0.5, 4.8, null], "900 K": [0.048, 0.48, 4.7, null]}}, "fermi_level_above_the_conduction_band_bottom_eV": {"300 K": [-0.06, 0.01, 0.14, null], "600 K": [-0.17, -0.05, 0.12, null], "900 K": [-0.31, -0.12, 0.1, null]}, "conductivity_mass_in_electron_masses": {"300 K": [0.54, 0.54, 0.56, null], "600 K": [0.55, 0.55, 0.56, null], "900 K": [0.56, 0.56, 0.57, null]}, "seebeck_mass_in_electron_masses": {"300 K": [0.53, 0.53, 0.56, null], "600 K": [0.54, 0.54, 0.55, null], "900 K": [0.54, 0.54, 0.54, null]}, "highest_power_factor_over_relaxation_time_1e10_W_per_m_K2_s": {"300 K": 3.0, "600 K": 8.8, "900 K": 15}, "doping_at_that_power_factor_per_cm3": {"300 K": 4e+19, "600 K": 1e+20, "900 K": 1e+20}, "seebeck_coefficient_at_that_power_factor_microvolt_per_K": {"300 K": -129, "600 K": -128, "900 K": -149}, "gap_of_these_bands_eV": 7.0}, "structure": {"cell": {"a": 4.729, "b": 12.032, "c": 9.08, "beta": 122.56}, "sites": [["Si", "4e", 0.0681, 0.1494, 0.3467], ["P", "4e", 0.3307, 0.6974, 0.5525], ["P", "4e", 0.5051, 0.5182, 0.804], ["O", "4e", 0.046, 0.7372, 0.5697], ["O", "4e", 0.1805, 0.0361, 0.2621], ["O", "4e", 0.2187, 0.5646, 0.1421], ["O", "4e", 0.2433, 0.6874, 0.3672], ["O", "4e", 0.3516, 0.2363, 0.3359], ["O", "4e", 0.3876, 0.1108, 0.5631], ["O", "4e", 0.4169, 0.5731, 0.6256]], "relaxed_in": "r²SCAN", "starting_structure": "a measured one from the Crystallography Open Database"}, "ground_state": {"method": "r²SCAN", "program": "dft", "energy_above_hull_meV_per_atom": 0, "magnetic_order": "none"}, "notes_on_the_results": {"notes": ["The bands have a gap of 7.00 eV, against a gap of 7.00 eV without spin–orbit coupling.", "Within 0.3 eV of their bottom, the conduction bands have minima at Γ (one valley).", "A null Seebeck coefficient at one doping is where the Fermi level would lie over 0.5 eV beyond the gap, which wasn't calculated."]}, "run_times": {"this_property": ["r²SCAN+SOC single point with band energies, 3 runs (40 atoms, 24 k-points): from 3.3 min (bands at 14 k-points) to 21 min (bands at 69 k-points) on 16 vCPUs (Intel Xeon), summing to 36 min.", "BoltzTraP2, band interpolation and Boltzmann transport (40 atoms, 21 bands, 91 irreducible k-points): 9 s on 4 vCPUs (AMD EPYC).", "BoltzTraP2, band interpolation and search for valleys (40 atoms, 21 bands, 91 irreducible k-points): 4 s on 4 vCPUs (AMD EPYC).", "Together these used 9.7 vCPU-hours."]}}